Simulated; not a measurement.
{"formula": "HfMn3B2", "space_group": "P6/mmm", "property": "relaxed structure and formation energy", "method": {"name": "r²SCAN", "program": "dft", "known_error": "On magnetic metals in our tests, it missed measured formation enthalpies by 0.08 eV per atom and volumes by 2% on average. Its competing phases and elements may have used any of our builds. Put on one zero, their energies agreed within 0.13 meV per atom in nine of ten, but about one magnetic run in fifty ended in another state."}, "notes": ["A learned potential took the relaxation's first steps, and DFT finished it. No distortion of lower symmetry was looked for, except any that an order of spins or orbitals brings, so the crystal may be unstable against one.", "The values with spin–orbit coupling rest on a further run, with no atom moved and the spins started along c. All the others leave it out.", "The hull is built from a list of measured and predicted phases of these elements, in the same method. Most of those were relaxed by a learned potential and then loosely by DFT, which in a few left the potential's cell as it was.", "In our tests the cohesive energies of 22 transition metals missed by 0.4 eV per atom on average, and a compound carries its elements' errors in proportion.", "The states at the Fermi level are averaged over about 0.1 eV.", "Our list of phases has no other structure of this formula, so none was compared.", "r²SCAN can give a metal moments that are too large, or that the real one lacks, and can choose the wrong order."], "structure": {"cell": {"a": 5.006, "c": 3.094}, "sites": [["Hf", "1a", 0, 0, 0], ["Mn", "3g", 0.5, 0, 0.5], ["B", "2c", "1/3", "2/3", 0]], "relaxed_in": "r²SCAN", "before_relaxation": {"source": "a calculated one from the Alexandria database", "space_group": "P6/mmm", "cell": {"a": 4.952, "c": 3.103}, "sites": [["Hf", "1a", 0, 0, 0], ["Mn", "3g", 0.5, 0, 0.5], ["B", "2c", "1/3", "2/3", 0]]}}, "values": {"formation_energy_eV_per_atom": -0.377, "energy_above_hull_meV_per_atom": 158, "cohesive_energy_eV_per_atom": 5.12, "band_gap_eV": 0.0, "states_at_fermi_level_per_eV_per_atom": 0.44, "unenhanced_sommerfeld_coefficient_mJ_per_K2_per_mol_of_atoms": 1.04, "density_g_per_cm3": 9.02, "volume_Å3_per_atom": 11.19, "magnetic_order": "ferromagnetic", "kind_of_order_is_decided_in_this_method": true, "net_moment_μB_per_formula_unit": 5.75, "formation_energy_with_spin_orbit_eV_per_atom": -0.377, "band_gap_with_spin_orbit_eV": 0.0, "states_at_fermi_level_with_spin_orbit_per_eV_per_atom": 0.44, "dimensions_of_bonding": 3, "is_polar": false, "nearest_neighbours_Å": {"Mn–B": 2.12, "Hf–B": 2.89}, "neighbours": {"Hf": "6 B at 2.89 Å, 12 Mn at 2.94 Å and 2 Hf at 3.09 Å", "Mn": "4 B at 2.12 Å, 4 Mn at 2.50 Å and 4 Hf at 2.94 Å", "B": "6 Mn at 2.12 Å and 3 Hf at 2.89 Å"}, "lowest_mixture_of_other_formulas": [{"formula": "HfB2", "space_group": "P6/mmm", "share_of_atoms": 0.5, "formation_energy_eV_per_atom": -1.07, "structure_is_from": "the Materials Project"}, {"formula": "Mn", "share_of_atoms": 0.5}], "energy_above_that_mixture_meV_per_atom": 158}, "notes_on_the_results": {"notes": ["The formation energy is relative to hcp Hf, antiferromagnetic δ-Mn (lower in r²SCAN than its usual form) and α-rhombohedral B.", "The relaxed crystal is itself among the listed phases, one built by analogy."]}, "run_times": {"relaxation_and_ground_state": ["The learned potential PET-OMat, first guess at the structure, which DFT may not use (6 atoms): 7 s on 4 vCPUs (Intel Xeon).", "r²SCAN single point, 11 runs: from 9 s (6 atoms, 200 k-points, spin-polarised) to 40 s (6 atoms, 768 k-points, spin-polarised, light settings) on 4 vCPUs (Intel Xeon), summing to 4.2 min.", "r²SCAN single point, 10 runs (spin-polarised): from 10 s (12 atoms, 416 k-points, light settings) to 24 s (12 atoms, 512 k-points, light settings) on 16 vCPUs, summing to 2.6 min.", "r²SCAN relaxation, 6 runs (spin-polarised): from 10 s (12 atoms, 448 k-points, 7 steps) to 31 s (24 atoms, 192 k-points, 6 steps) on 16 vCPUs, summing to 1.8 min.", "r²SCAN single point (6 atoms, 768 k-points, spin-polarised, light settings): 44 s on 4 vCPUs (Intel Xeon).", "r²SCAN single point with band energies (6 atoms, 1,600 k-points, bands at 255 k-points, spin-polarised): 15 s on 16 vCPUs (Intel Xeon).", "r²SCAN single point with density of states (6 atoms, 360 k-points, 2,880-point k-mesh for the density of states, spin-polarised): 18 s on 4 vCPUs (Intel Xeon).", "r²SCAN+SOC single point with density of states (6 atoms, 360 k-points, 2,880-point k-mesh for the density of states): 18 s on 16 vCPUs (Intel Xeon).", "Together these used 1.7 vCPU-hours."]}}